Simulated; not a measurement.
{"formula": "Pb6Sb6S17", "space_group": "P2_12_12", "property": "band gap", "method": {"name": "HSE06, without phonons or spin–orbit coupling, but for the values that name the coupling", "program": "dft", "known_error": "In our tests on 150 semiconductors to which it gave 1 to 4 eV, HSE06 missed the measured gap by 0.3 eV on average, and was up to about 1 eV too narrow in ionic ones."}, "notes": ["The change that spin–orbit coupling makes to the gap is from HSE06 made self-consistent with it.", "In our tests on 16 gaps under 4 eV, HSE06 with the coupling was 0.2 eV narrower than measured on average, and it can be 1 eV narrower in an ionic crystal."], "values": {"band_gap_eV": 1.58, "gap_type": "direct", "valence_top_at": "Γ", "conduction_bottom_at": "Γ", "least_direct_gap_eV": 1.58, "band_gap_with_spin_orbit_eV": 1.48, "least_direct_gap_with_spin_orbit_eV": 1.48}, "structure": {"cell": {"a": 15.634, "b": 23.186, "c": 4.06}, "sites": [["Pb", "4c", 0.0763, 0.1275, -0.0108], ["Pb", "4c", 0.1939, 0.2925, -0.0041], ["Pb", "4c", 0.1969, 0.9628, 0.9911], ["Sb", "4c", 0.0435, 0.7374, 0.4382], ["Sb", "4c", 0.074, 0.4265, 0.4392], ["Sb", "4c", 0.1745, 0.5989, 0.4896], ["S", "2a", 0, 0, 0.7704], ["S", "4c", 0.0309, 0.3447, 1.0289], ["S", "4c", 0.0426, 0.93, 0.4949], ["S", "4c", 0.1015, 0.2211, 0.4962], ["S", "4c", 0.0867, 0.8064, 0.0094], ["S", "4c", 0.1264, 0.4999, 1.0274], ["S", "4c", 0.1874, 0.0523, 0.4834], ["S", "4c", 0.2168, 0.3833, 0.5068], ["S", "4c", 0.2183, 0.6625, 0.016]], "relaxed_in": "r²SCAN", "starting_structure": "a measured one from the Crystallography Open Database"}, "ground_state": {"method": "r²SCAN", "program": "dft", "energy_above_hull_meV_per_atom": 10, "band_gap_eV": 1.17, "band_gap_with_spin_orbit_eV": 1.08, "magnetic_order": "none"}, "run_times": {"this_property": ["HSE06 single point with band energies (58 atoms, 4 k-points, bands at 7 k-points): 3.9 min on 32 vCPUs (Intel Xeon).", "HSE06 single point (58 atoms, 4 k-points): 59 s on 32 vCPUs (Intel Xeon).", "HSE06+SOC single point (58 atoms, 4 k-points): 8.0 min on 32 vCPUs (Intel Xeon).", "Together these used 6.9 vCPU-hours."]}}